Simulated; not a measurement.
{"fragment": "Al(acac)", "formula": "AlC5H7O2", "abbreviations": {"acac": "acetylacetonate, C5H7O2"}, "face": "Co(0001)", "about": "Part of a network of reactions for the thermal atomic layer deposition of Co on itself. The slab was cut from the crystal at rev-vdW-DF2's lattice (a = 2.478, c = 4.003 Å), and is 6.0 Å thick, with its lowest 50% of atoms held. It's a magnet in rev-vdW-DF2, with up to 1.7 μB on an atom, and the learned potentials that proposed its structures take no spin. In rev-vdW-DF2's tests of this slab with Cl, CO and an adatom, a finer k-mesh than the energies' moved an energy of adsorption by up to 0.02 eV (1.2%), a wider cell (where the site was the same) by 0.01 eV (0.7%), and more held layers by 0.02 eV (0.9%), where the percentages are of those energies' mean size. r²SCAN+rVV10 makes the clean slab a stronger magnet than rev-vdW-DF2 does (1.80 μB an atom against 1.67), and can stand apart on it: counted from CH₄ and H₂, it puts a C atom 0.67 eV higher, against at most 0.13 on the pure metals without spin.", "method": "Plane-wave PAW DFT. rev-vdW-DF2 made the structures and vibrations, from starts that learned potentials proposed, and r²SCAN+rVV10, optB88-vdW and RPBE are single points on those structures. optB88-vdW is close kin to rev-vdW-DF2, so their agreement shows little, and RPBE has no dispersion, so it binds large fragments too weakly. A star marks what is adsorbed. Each fragment is alone in its cell on a clean face, where a film that grows is crowded and rough. Energies are electronic, with no zero-point energy unless they say so. The slab is Co64, with its lowest 32 atoms held, in a cell of 0.85 nm² by 25 Å, with a dipole correction. Its k-mesh is 2×2 shifted for structures and 3×3 shifted for energies, which are extrapolated from a Gaussian smearing of 0.2 eV. Each energy had a search for lower electronic states. rev-vdW-DF2's also tested for a magnet, and the other methods have spin only where it found one. Free molecules and solids were relaxed in rev-vdW-DF2 too, in cells and meshes of their own, and each method has one cutoff for them and the slab. Atoms count as bonded within 1.22 times the sum of their covalent radii plus 0.1 Å, and hollows of different stacking aren't told apart. Wavenumbers are with the slab held still, so by the reduced mass the stretch of a bond to one of its atoms is too low, by up to about half where that atom is much the lighter.", "search": "The learned potential PET-MAD relaxed 112 starts, which were made by docking it at random sites. It then tried 96 changes to the lowest. Another learned potential relaxed 144 more starts. DFT relaxed 5 of the proposed structures.", "known_errors": ["Against 9 binding energies of H, O and small molecules on Ru, Rh and Ir, derived from measurements, the mean absolute error was 0.33 eV (29% of the mean size) in rev-vdW-DF2, 0.49 (43%) in r²SCAN+rVV10, 0.33 (29%) in optB88-vdW and 0.29 (25%) in RPBE. In rev-vdW-DF2, all of them were too strong. RPBE's error is mostly that of NH₃ and two alkanes, which it binds too weakly or not at all. In rev-vdW-DF2, 7 differences between them of over 0.2 eV (0.61 on average) were 25% off, and 100% had the right sign. So rev-vdW-DF2 missed our pass mark (0.2 eV and 25%, with differences under 50% off and 85% right in sign). Trends between faces are barely tested. No measured case had a halogen, a precursor or a large ligand, or was on Mo or a compound.", "In all 26 whole reactions that were checked against tabulated enthalpies (of metal halides, carbonyls and RuO₄), all four methods put the way from the gaseous precursor to the film too far uphill, by a mean 1.6 to 1.9 eV a molecule (47% to 57% of the mean size). Their spread doesn't show this error, and how it's shared among the steps is unknown.", "A random 75 early fragments were searched again, about three times as hard and from another seed. In rev-vdW-DF2 that found a state over 0.1 eV lower (3% of a mean formation energy) in 6 of them, by at most 0.8 eV. The larger ones among them had had about 50 to 65 starts on PET-MAD, where later ones have 112."], "first_starts_that_became_something_else_on_PET-MAD": {"Al(CH3C(O)CC(CH3)O)* + H*": 14, "Al(CH3C(O)CHC(CH2)O)* + H*": 6, "Al(CH3C(O)CC(CH2)O)* + 2 H*": 3, "AlH(CH3C(O)CC(CH3)O)*": 2, "others": 1}, "formation_energy_eV": {"reaction": "Al(solid) + 5 CH4(g) + 2 H2O(g) → Al(acac)* + 8.5 H2(g)", "rev-vdW-DF2": 2.4, "r²SCAN+rVV10": 2.97, "optB88-vdW": 2.06, "RPBE": 4.25, "range": "2.19 eV, 75% of their mean size (0.91 eV without RPBE)", "signs": "agree"}, "in_rev-vdW-DF2": {"bonded": "Al to 3 Co", "bonds_to_the_slab_Å": {"Al1–Co(s)": [2.34, 2.53, 2.56]}, "own_bonds_Å": {"C2–C6": 1.49, "Al1–O7": 1.83, "C6–O7": 1.3, "C6–C8": 1.4, "C8–C10": 1.4, "C10–C11": 1.49, "Al1–O15": 1.83, "C10–O15": 1.3}, "bader_charge_e": 0.9, "bader_charges_e": {"Al1": 1.87, "C2": 0.01, "C6": 0.71, "O7": -1.31, "C8": -0.04, "C10": 0.71, "C11": 0.01, "O15": -1.31}, "work_function_eV": {"clean": 5.21, "with_it": 3.71}, "d_band_centre_of_the_bonded_atoms_when_clean_eV": -1.39, "moment_of_the_cell_μB": {"clean": 106.89, "with_it": 106.11}, "largest_move_of_a_slab_atom_Å": 0.04, "wavenumbers_cm-1": "39 39 50 58 68 126 135 143 162 176 192 267 365 384 408 524 533 605 632 692 787 931 934 998 1006 1008 1013 1166 1283 1330 1345 1346 1402 1409 1422 1425 1498 1519 2895 2897 2993 2994 3054 3054 3119", "poses_and_their_eV_above_it_on_the_structures_mesh": [["Al to 3 Co", 0.0], ["Al to 3 Co; C to 1 Co (×3); O to 1 Co", 0.42], ["Al to 3 Co; C to 1 Co (×2); O to 1 Co", 0.43], ["Al to 3 Co; C to 1 Co (×3); O to 1 Co", 0.44]], "structure_Å": "Al1 0.00 0.00 1.99; C2 0.61 -3.37 4.14; H3 -0.38 -3.55 4.56; H4 0.67 -3.96 3.20; H5 1.40 -3.71 4.82; C6 0.76 -1.93 3.77; O7 -0.25 -1.42 3.13; C8 1.93 -1.21 4.05; H9 2.74 -1.72 4.57; C10 2.07 0.16 3.77; C11 3.30 0.91 4.14; H12 3.03 1.89 4.56; H13 3.95 0.36 4.82; H14 3.86 1.12 3.20; O15 1.17 0.84 3.12; Co(s) 1.44 0.65 -0.01; Co(s) 0.20 -1.51 -0.02; Co(s) -1.07 0.66 0.02"}, "run_times": ["a search for a fragment's poses with the learned potential PET-MAD (79 atoms): 589 s on 16 vCPUs (AMD EPYC).", "relaxations with a learned potential, and not DFT (79 atoms): 44 s on one shared H100.", "rev-vdW-DF2 relaxation of a slab, 6 runs (64 to 79 atoms): 82 to 967 s each on 16 vCPUs (Intel Xeon).", "rev-vdW-DF2 single point on a slab, with a search for lower electronic states, 3 runs (64 to 79 atoms): 125 to 431 s each on 16 vCPUs (AMD EPYC, Intel Xeon).", "r²SCAN+rVV10 single point on a slab, with a search for lower electronic states, 2 runs (64 to 79 atoms): 301 to 686 s each on 16 vCPUs (AMD EPYC, Intel Xeon).", "optB88-vdW single point on a slab, with a search for lower electronic states, 2 runs (64 to 79 atoms): 136 to 512 s each on 16 vCPUs (AMD EPYC, Intel Xeon).", "RPBE single point on a slab, with a search for lower electronic states, 2 runs (64 to 79 atoms): 103 to 576 s each on 16 vCPUs (AMD EPYC, Intel Xeon).", "rev-vdW-DF2 force constants of an adsorbate by finite differences in the DFT code, 3 runs (79 atoms): 577 to 848 s each on 16 vCPUs (AMD EPYC)."]}